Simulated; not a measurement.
{"formula": "LaWGe3", "space_group": "P6_3/mmc", "property": "relaxed structure and formation energy", "method": {"name": "r²SCAN", "program": "dft", "known_error": "On alloys and other crystals with few anions or none in our tests, it missed measured formation enthalpies by 0.05 eV per atom and volumes by 1.5% on average. Its competing phases and elements may have used any of our builds. Put on one zero, their energies agreed within 0.13 meV per atom in nine of ten, but about one magnetic run in fifty ended in another state."}, "notes": ["A learned potential took the relaxation's first steps, and DFT finished it. No distortion of lower symmetry was looked for, except any that an order of spins or orbitals brings, so the crystal may be unstable against one.", "The values with spin–orbit coupling rest on a further run, with no atom moved. All the others leave it out.", "The hull is built from a list of measured and predicted phases of these elements, in the same method. Most of those were relaxed by a learned potential and then loosely by DFT, which in a few left the potential's cell as it was.", "In our tests the cohesive energies of 22 transition metals missed by 0.4 eV per atom on average, and a compound carries its elements' errors in proportion.", "The states at the Fermi level are averaged over about 0.1 eV.", "The formation energy is relative to double hcp La, bcc W and diamond Ge.", "Our list of phases has no other structure of this formula, so none was compared."], "values": {"formation_energy_eV_per_atom": -0.397, "energy_above_hull_meV_per_atom": 61, "cohesive_energy_eV_per_atom": 5.1, "band_gap_eV": 0.0, "states_at_fermi_level_per_eV_per_atom": 0.26, "unenhanced_sommerfeld_coefficient_mJ_per_K2_per_mol_of_atoms": 0.61, "density_g_per_cm3": 9.06, "volume_Å3_per_atom": 19.82, "magnetic_order": "none", "formation_energy_with_spin_orbit_eV_per_atom": -0.389, "band_gap_with_spin_orbit_eV": 0.0, "states_at_fermi_level_with_spin_orbit_per_eV_per_atom": 0.26, "dimensions_of_bonding": 3, "is_polar": false, "nearest_neighbours_Å": {"Ge–Ge": 2.55, "W–Ge": 2.6, "La–Ge": 3.17}, "neighbours": {"La": "12 Ge (6 at 3.17 and 6 at 3.24 Å) [distorted anticuboctahedron]", "W": "6 Ge at 2.60 Å and 2 W at 2.88 Å", "Ge": "2 Ge at 2.55 Å, 2 W at 2.60 Å and 4 La (2 at 3.17 and 2 at 3.24 Å)"}, "shortest_distances_of_other_pairs_Å": {"La–W": 3.91}, "lowest_mixture_of_other_formulas": [{"formula": "La6Ge11", "space_group": "P2_1/c", "share_of_atoms": 0.567, "formation_energy_eV_per_atom": -0.808, "structure_is_from": "the Materials Project"}, {"formula": "Ge", "share_of_atoms": 0.233}, {"formula": "W", "share_of_atoms": 0.2}], "energy_above_that_mixture_meV_per_atom": 61}, "structure": {"cell": {"a": 6.301, "c": 5.763}, "sites": [["La", "2c", "1/3", "2/3", 0.25], ["W", "2a", 0, 0, 0], ["Ge", "6h", 0.8015, 0.603, 0.25]], "relaxed_in": "r²SCAN", "before_relaxation": {"source": "a guess, made by putting other elements into another crystal's structure, and relaxing or resizing it with learned potentials", "space_group": "P6_3/mmc", "cell": {"a": 6.297, "c": 5.736}, "sites": [["La", "2c", "1/3", "2/3", 0.25], ["W", "2a", 0, 0, 0], ["Ge", "6h", 0.8014, 0.6028, 0.25]]}}, "notes_on_the_results": {"notes": ["The relaxed crystal is itself among the listed phases, one built by analogy with a form of LaCrGe₃.", "No lower state came from starting with parallel or opposed spins.", "Its electrons could fill whole bands, but these overlap the next by at least 1.73 eV."]}, "run_times": {"relaxation_and_ground_state": ["The learned potential PET-MAD, first guess at the structure, which DFT may not use (10 atoms): 15 s on 4 vCPUs (AMD EPYC).", "r²SCAN single point, 7 runs (10 atoms): from 7 s (6×6×6 k-mesh, light settings) to 17 s (6×6×6 k-mesh, spin-polarised, light settings) on 4 vCPUs (AMD EPYC), summing to 92 s.", "r²SCAN single point, 4 runs (20 atoms, 108 k-points, spin-polarised, light settings): 11 to 20 s each on 16 vCPUs (AMD EPYC), summing to 57 s.", "r²SCAN relaxation (10 atoms, 252 k-points, 5 steps): 6 s on 16 vCPUs (AMD EPYC).", "r²SCAN single point with band energies (10 atoms, 7×7×7 k-mesh, bands at 132 k-points): 10 s on 16 vCPUs (AMD EPYC).", "r²SCAN single point with density of states (10 atoms, 5×5×5 k-mesh, 10×10×10 k-mesh for the density of states): 16 s on 4 vCPUs (AMD EPYC).", "r²SCAN+SOC single point with density of states (10 atoms, 5×5×5 k-mesh, 10×10×10 k-mesh for the density of states): 21 s on 16 vCPUs (AMD EPYC).", "Together these used 33 vCPU-minutes."]}}